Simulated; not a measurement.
{"material": "TaNiP2", "space_group": "Pnma (62)", "method": "Plane-wave PAW DFT in our DFT code, on a perfect, fully ordered crystal, which may really be disordered, or stable only at another pressure or temperature. The main method, r²SCAN, relaxed it at 0 K within its space group, and searched its primitive cell for a lower electronic or magnetic state. Its Fermi surface is in r²SCAN, PBEsol, LAK (the meta-GGA of Lebeda, Aschebrock and Kümmel), HSE06 and r²SCAN with spin–orbit coupling, all from that structure and any moments, with no further search. Spin–orbit coupling is left out unless it's named. The interpolated bands were cut into sheets at a row of energies, for a thermal mean at 295 K, and Chambers's formula was summed over the electrons' semiclassical orbits on them, without magnetic breakdown. Except in any section on phonons, the scattering isn't calculated. Every state is assumed to have either the same mean free path λ or the same relaxation time, whose size then cancels from the weak-field Hall coefficient. In r²SCAN, PBEsol, LAK, HSE06 and r²SCAN with spin–orbit coupling the sheets are the program's coarser ones, since the run with the usual ones failed. The Hall tensors for assumed scattering in r²SCAN, PBEsol, LAK, HSE06 and r²SCAN with spin–orbit coupling, at 295 K, and any bands' parts of them, come instead from further runs, in which our own code summed the weak-field limit of Chambers's formula over the sheets' triangles, with no orbits. Those sheets were cut at the usual accuracy, though in r²SCAN, PBEsol, LAK, HSE06 and r²SCAN with spin–orbit coupling without the program's optional refinement.", "definitions": "The Hall tensor R is that of E = (R B) × J, and is negative for electrons. Its mean is a third of its trace. The Hall density is 1/|eR|, from that mean, and counts the carriers only for a single round pocket. ρλ is the resistivity times an equal path, and its mean is that of the mean conductivity. The Hall mobility is the size of the mean R over the mean resistivity, so in an anisotropic metal it mixes directions. It's left out where the anisotropy is extreme, or puts it above the mobility for every choice of axes. The ballistic conductance is per area of the named plane. x lies along a, y in the plane of a and b, and z at right angles to both.", "tests": "Our tests, as shares of a Hall tensor's largest component (or of 0.5e-10 m³/C, if that is more), for assumed scattering: in the main method, finer meshes and sheets moved about 4,000 metals' tensors at 0 K by a median 0.3%, about one in 100 by over 10%, and the worst by 56%. Our own sum over the triangles stands in for the orbits where the usual sheets failed, where ρλ differs over tenfold between directions, or where the tensors at 0 and 295 K lie very far apart. In PBEsol, VASP with BoltzTraP2 repeated 131 cells of up to 8 atoms within a median 2.5% for equal paths and 5% for equal times, though a tenth were over about 20% off, and the worst 73%. The finer settings moved the mean transverse magnetoresistance at 100 T nm by a median 0.3% of itself and up to 20%, where it's over 0.001%. HSE06's k-mesh is twice as coarse as the others', and neither it nor the phonons' meshes were tested.", "lab_check": "Our Hall coefficients missed their lab check, which was fixed beforehand for equal paths. In 15 nonmagnetic compounds at room temperature, two of them silicides and none an aluminide, the main method's differed from the measured ones by a median 59%, with one sign wrong, and 5 of 14 elements' signs were wrong too. For equal times the compounds' differed by 57%, with no sign wrong. With the phonons' own scattering they differed by 39%, with no sign wrong, in the 14 that gave a value. Most of the measurements are of films or were read off figures, and three doubtful ones were left out. Other studies of three of our worst misses, which we looked for only afterwards, differ from those used by up to tenfold and lie nearer to ours, so these figures may overstate our errors up to twofold.", "with_the_phonons'_scattering": "Its phonons weren't calculated, so its stability is unchecked too.", "Hall_coefficient_at_295_K_for_assumed_scattering_1e-10_m3_C": {"r²SCAN": {"equal_mean_free_paths": {"field along a": 11.8, "field along b": 3.51, "field along c": 2.47, "mean": 5.94}, "equal_relaxation_times": {"field along a": 11.1, "field along b": 3.19, "field along c": 0.992, "mean": 5.08}}, "PBEsol": {"equal_mean_free_paths": {"field along a": 11.2, "field along b": 2.78, "field along c": 2.23, "mean": 5.42}, "equal_relaxation_times": {"field along a": 10.7, "field along b": 2.94, "field along c": 1.38, "mean": 5.0}}, "LAK": {"equal_mean_free_paths": {"field along a": 11.1, "field along b": 3.8, "field along c": 2.34, "mean": 5.73}, "equal_relaxation_times": {"field along a": 10.4, "field along b": 3.23, "field along c": 0.482, "mean": 4.7}}, "HSE06": {"equal_mean_free_paths": {"field along a": 11.9, "field along b": 4.01, "field along c": 1.53, "mean": 5.83}, "equal_relaxation_times": {"field along a": 9.25, "field along b": 2.87, "field along c": 0.129, "mean": 4.08}}, "r²SCAN with spin–orbit coupling": {"equal_mean_free_paths": {"field along a": 10.9, "field along b": 5.05, "field along c": 2.65, "mean": 6.2}, "equal_relaxation_times": {"field along a": 9.81, "field along b": 3.92, "field along c": 0.909, "mean": 4.88}}}, "its_mean_for_equal_paths": {"sign": "All 5 methods with a value have it positive, though they share that assumption.", "range_across_methods_1e-10_m3_C": 0.78, "as_percent_of_their_mean_size": 13.0}, "from_that_mean": {"r²SCAN": {"sign": "as of holes", "Hall_density_1e22_per_cm3": 1.05, "Hall_density_per_atom": 0.143, "Hall_mobility_for_each_nm_of_path_cm2_V_s": 2.31}, "PBEsol": {"sign": "as of holes", "Hall_density_1e22_per_cm3": 1.15, "Hall_density_per_atom": 0.157, "Hall_mobility_for_each_nm_of_path_cm2_V_s": 2.18}, "LAK": {"sign": "as of holes", "Hall_density_1e22_per_cm3": 1.09, "Hall_density_per_atom": 0.148, "Hall_mobility_for_each_nm_of_path_cm2_V_s": 2.22}, "HSE06": {"sign": "as of holes", "Hall_density_1e22_per_cm3": 1.07, "Hall_density_per_atom": 0.146, "Hall_mobility_for_each_nm_of_path_cm2_V_s": 2.3}, "r²SCAN with spin–orbit coupling": {"sign": "as of holes", "Hall_density_1e22_per_cm3": 1.01, "Hall_density_per_atom": 0.137, "Hall_mobility_for_each_nm_of_path_cm2_V_s": 2.32}}, "by_band_in_r²SCAN_for_equal_paths": {"about": "The bands near the Fermi level, upwards in energy, but for those with next to no part. Two that a screw axis sticks together on a face of the zone count as one.", "bands": [{"percent_of_the_conductivity": 50.0, "part_of_the_mean_Hall_coefficient_1e-10_m3_C": 9.75}, {"percent_of_the_conductivity": 50.0, "part_of_the_mean_Hall_coefficient_1e-10_m3_C": -3.81}]}, "magnetoresistance": {"about": "The rise of the resistivity in a field, in % and to no finer than 0.001, for equal paths. It depends only on the field times the path. A mean is over fields and currents along x, y and z. These values have no lab check.", "transverse_mean": {"r²SCAN": {"100 T nm": 1.9, "1000 T nm": 55.0}, "PBEsol": {"100 T nm": 1.8, "1000 T nm": 53.0}, "LAK": {"100 T nm": 1.9, "1000 T nm": 56.0}, "HSE06": {"100 T nm": 1.6, "1000 T nm": 52.0}, "r²SCAN with spin–orbit coupling": {"100 T nm": 2.8, "1000 T nm": 79.0}}, "longitudinal_mean": {"r²SCAN": {"100 T nm": 0.97, "1000 T nm": 24.0}, "PBEsol": {"100 T nm": 0.94, "1000 T nm": 25.0}, "LAK": {"100 T nm": 0.99, "1000 T nm": 25.0}, "HSE06": {"100 T nm": 0.81, "1000 T nm": 23.0}, "r²SCAN with spin–orbit coupling": {"100 T nm": 0.76, "1000 T nm": 15.0}}, "in_r²SCAN_at_100_T_nm": {"field along x": {"current along x": 0.77, "current along y": 2.5, "current along z": 2.4}, "field along y": {"current along x": 1.1, "current along y": 1.0, "current along z": 1.7}, "field along z": {"current along x": 1.4, "current along y": 2.1, "current along z": 1.1}}}, "Fermi_surface": {"r²SCAN": {"rho_lambda_1e-16_ohm_m2": {"along a": 21.1, "along b": 24.6, "along c": 35.1, "mean": 25.7}, "mean_speed_1e5_m_s": 4.3, "ballistic_conductance_1e15_S_m2": {"(001)": 0.235, "(100)": 0.319, "(010)": 0.296, "(110)": 0.305, "(101)": 0.314, "(011)": 0.293, "(111)": 0.303}}, "PBEsol": {"rho_lambda_1e-16_ohm_m2": {"along a": 20.6, "along b": 23.5, "along c": 34.0, "mean": 24.9}, "mean_speed_1e5_m_s": 4.06, "ballistic_conductance_1e15_S_m2": {"(001)": 0.243, "(100)": 0.329, "(010)": 0.309, "(110)": 0.317, "(101)": 0.322, "(011)": 0.305, "(111)": 0.315}}, "LAK": {"rho_lambda_1e-16_ohm_m2": {"along a": 21.2, "along b": 24.4, "along c": 36.2, "mean": 25.9}, "mean_speed_1e5_m_s": 4.39, "ballistic_conductance_1e15_S_m2": {"(001)": 0.23, "(100)": 0.319, "(010)": 0.296, "(110)": 0.304, "(101)": 0.313, "(011)": 0.294, "(111)": 0.303}}, "HSE06": {"rho_lambda_1e-16_ohm_m2": {"along a": 20.6, "along b": 24.5, "along c": 34.5, "mean": 25.3}, "mean_speed_1e5_m_s": 5.42, "ballistic_conductance_1e15_S_m2": {"(001)": 0.238, "(100)": 0.326, "(010)": 0.296, "(110)": 0.309, "(101)": 0.321, "(011)": 0.295, "(111)": 0.307}}, "r²SCAN with spin–orbit coupling": {"rho_lambda_1e-16_ohm_m2": {"along a": 21.7, "along b": 25.0, "along c": 38.3, "mean": 26.7}, "mean_speed_1e5_m_s": 4.18, "ballistic_conductance_1e15_S_m2": {"(001)": 0.216, "(100)": 0.307, "(010)": 0.287, "(110)": 0.296, "(101)": 0.303, "(011)": 0.284, "(111)": 0.294}}}, "at_0_K": {"Hall_coefficient_1e-10_m3_C": {"r²SCAN": {"equal_mean_free_paths": {"field along a": 12.8, "field along b": 3.76, "field along c": 2.46, "mean": 6.33}, "equal_relaxation_times": {"field along a": 12.1, "field along b": 3.34, "field along c": 1.14, "mean": 5.54}}}, "largest_change_of_a_component_with_finer_meshes_and_sheets_in_r²SCAN": {"equal_mean_free_paths": {"1e-10_m3_C": 0.028, "percent_of_the_largest_component": 0.2}, "equal_relaxation_times": {"1e-10_m3_C": 0.028, "percent_of_the_largest_component": 0.2}}}, "copper_calculated_likewise": {"Hall_coefficient_at_295_K_1e-10_m3_C": {"with_the_phonons'_scattering": {"r²SCAN": -0.399, "PBEsol": -0.389, "RPBE": -0.477}, "equal_mean_free_paths": {"r²SCAN": -0.357, "PBEsol": -0.358, "LAK": -0.35, "HSE06": -0.375}, "equal_relaxation_times": {"r²SCAN": -0.452, "PBEsol": -0.453, "LAK": -0.444, "HSE06": -0.472}}, "transverse_magnetoresistance_at_100_T_nm_percent": {"r²SCAN": 0.027, "PBEsol": 0.027, "LAK": 0.027, "HSE06": 0.028}}, "structure_in_r²SCAN": {"conventional_cell": {"lengths_A": [5.4004, 3.3274, 12.1445], "angles_deg": [90.0, 90.0, 90.0]}, "primitive_vectors_A": [[5.4004, 0.0, 0.0], [0.0, 3.3274, 0.0], [0.0, 0.0, 12.1445]], "fractional_sites": [["Ta", 0.014, 0.25, 0.1702], ["Ta", 0.486, 0.75, 0.6702], ["Ta", 0.986, 0.75, 0.8298], ["Ta", 0.514, 0.25, 0.3298], ["Ni", 0.0209, 0.25, 0.4141], ["Ni", 0.4791, 0.75, 0.9141], ["Ni", 0.9791, 0.75, 0.5859], ["Ni", 0.5209, 0.25, 0.0859], ["P", 0.1395, 0.25, 0.6905], ["P", 0.3605, 0.75, 0.1905], ["P", 0.8605, 0.75, 0.3095], ["P", 0.6395, 0.25, 0.8095], ["P", 0.193, 0.25, 0.9642], ["P", 0.307, 0.75, 0.4642], ["P", 0.807, 0.75, 0.0358], ["P", 0.693, 0.25, 0.5358]]}, "run_times": ["r²SCAN relaxation of the crystal, with a search for lower electronic states, in our DFT code (16 atoms): 638 s on 32 vCPUs (Intel Xeon).", "r²SCAN Fermi sheets at 295 K, with their orbits in a magnetic field, in our DFT code, in which at least one calculation stopped for want of memory: 134 s on 16 vCPUs (AMD EPYC).", "r²SCAN Fermi sheets at 295 K, with their orbits in a magnetic field, in our DFT code (16 atoms): 160 s on 16 vCPUs (Intel Xeon).", "r²SCAN Fermi sheets at 0 K, with their orbits in a magnetic field, in our DFT code, 2 runs (16 atoms): 77 to 92 s each on 16 vCPUs (AMD EPYC, AMD EPYC 9755).", "PBEsol Fermi sheets at 295 K, with their orbits in a magnetic field, in our DFT code, in which at least one calculation stopped for want of memory: 233 s on 16 vCPUs (AMD EPYC 9755).", "PBEsol Fermi sheets at 295 K, with their orbits in a magnetic field, in our DFT code (16 atoms): 64 s on 16 vCPUs (AMD EPYC 9755).", "LAK Fermi sheets at 295 K, with their orbits in a magnetic field, in our DFT code, in which at least one calculation stopped for want of memory: 216 s on 16 vCPUs (AMD EPYC 9755).", "LAK Fermi sheets at 295 K, with their orbits in a magnetic field, in our DFT code (16 atoms): 58 s on 16 vCPUs (AMD EPYC 9R45).", "HSE06 Fermi sheets at 295 K, with their orbits in a magnetic field, in our DFT code, in which at least one calculation stopped for want of memory: 362 s on 16 vCPUs (AMD EPYC 9755).", "HSE06 Fermi sheets at 295 K, with their orbits in a magnetic field, in our DFT code (16 atoms): 77 s on 16 vCPUs (AMD EPYC).", "r²SCAN with spin–orbit coupling Fermi sheets at 295 K, with their orbits in a magnetic field, in our DFT code, in which at least one calculation stopped for want of memory: 1,312 s on 16 vCPUs (Intel Xeon).", "r²SCAN with spin–orbit coupling Fermi sheets at 295 K, with their orbits in a magnetic field, in our DFT code (16 atoms): 159 s on 16 vCPUs (AMD EPYC).", "r²SCAN Fermi sheets at 295 K, for the sum over their triangles, in our DFT code (16 atoms): 169 s on 16 vCPUs (Intel Xeon).", "PBEsol Fermi sheets at 295 K, for the sum over their triangles, in our DFT code (16 atoms): 80 s on 16 vCPUs (Intel Xeon).", "LAK Fermi sheets at 295 K, for the sum over their triangles, in our DFT code (16 atoms): 238 s on 16 vCPUs (Intel Xeon).", "HSE06 Fermi sheets at 295 K, for the sum over their triangles, in our DFT code (16 atoms): 136 s on 16 vCPUs (AMD EPYC).", "r²SCAN with spin–orbit coupling Fermi sheets at 295 K, for the sum over their triangles, in our DFT code (16 atoms): 219 s on 16 vCPUs (AMD EPYC)."]}